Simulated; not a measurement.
{"formula": "C8H8Br2N4O2Re", "space_group": "C2/c", "property": "relaxed structure and formation energy", "method": {"name": "r²SCAN+rVV10", "program": "dft", "known_error": "On molecular and organic crystals with hydrogen in our tests, none with a Hubbard U, it put 14 formation energies 0.1 eV per atom below their measured enthalpies, and made volumes 5% too small, on average. Its competing phases and elements may have used any of our builds. Put on one zero, their energies agreed within 0.13 meV per atom in nine of ten, but about one magnetic run in fifty ended in another state."}, "notes": ["The values with spin–orbit coupling rest on a further run, with no atom moved and the spins started along c. All the others leave it out.", "The hull is built from a list of measured and predicted phases of these elements, in the same method. Most of those were relaxed by a learned potential and then loosely by DFT, which in a few left the potential's cell as it was.", "In our tests the cohesive energies of 22 transition metals missed by 0.4 eV per atom on average, and a compound carries its elements' errors in proportion.", "The formation energy leaves out zero-point energy, which matters with so much hydrogen, and in our tests those of compounds rich in N–H bonds lay 0.06 to 0.19 eV per atom below their measured enthalpies.", "The cohesive energy is relative to free atoms, and not to free molecules.", "An organic compound can lie far above the hull and still keep, since its bonds change only over high barriers.", "The groups are judged by their atoms' distances, and leave out bonds to metals.", "A label such as C1 counts that element's sites, in the structure's order.", "The formation energy is relative to hcp Re, graphite, O₂ molecules, N₂ molecules, H₂ molecules and solid Br₂.", "Our list of phases has no other structure of this formula, so none was compared.", "Without a U, the gap in r²SCAN+rVV10 of a compound with moments on an open d shell can be several times too narrow.", "The magnetic orders were compared without spin–orbit coupling, which is strong on Re, and can change which is lowest.", "r²SCAN+rVV10 can choose the wrong magnetic order, or give one to a crystal that really has none."], "caution": "Some of these results are doubtful; see the notes after them.", "values": {"formation_energy_eV_per_atom": -0.264, "energy_above_hull_meV_per_atom": 230, "cohesive_energy_eV_per_atom": 4.91, "band_gap_eV": 0.47, "gap_is_direct": true, "least_direct_gap_eV": 0.47, "density_g_per_cm3": 2.81, "volume_Å3_per_atom": 12.74, "magnetic_order": "ferromagnetic", "kind_of_order_is_decided_in_this_method": false, "net_moment_μB_per_formula_unit": 1.0, "formation_energy_with_spin_orbit_eV_per_atom": -0.261, "band_gap_with_spin_orbit_eV": 0.46, "covalent_groups_of_non_metals_per_formula_unit": {"C3H4N2": 2, "CO": 2}, "dimensions_of_bonding": 0, "is_polar": false, "nearest_neighbours_Å": {"N–H": 1.02, "C–H": 1.08, "C–O": 1.16, "C–N": 1.33, "Re–C": 1.9, "Re–Br": 2.53}, "neighbours": {"Re": "2 C at 1.90 Å (81° apart), 2 N at 2.18 Å and 2 Br at 2.53 Å [ReC₂N₂Br₂ octahedron, angles 81 to 96°]", "C1 and C4": "1 H at 1.08 Å, 1 C at 1.36 Å and 1 N at 1.37 to 1.38 Å (C–C–N 106 to 109°)", "C2": "1 O at 1.16 Å and 1 Re at 1.90 Å (O–C–Re 176°)", "C3": "1 H at 1.08 Å and 2 N at 1.33 and 1.34 Å (N–C–N 110°)", "O": "1 C at 1.16 Å", "N1": "1 H at 1.02 Å and 2 C at 1.34 and 1.37 Å (C–N–C 108°)", "N2": "2 C at 1.33 and 1.38 Å (107° apart) and 1 Re at 2.18 Å", "H1": "1 N at 1.02 Å, facing 1 Br at 2.61 Å (N–H···Br 154°)", "H2, H3 and H4": "1 C at 1.08 Å", "Br": "1 Re at 2.53 Å"}, "lowest_mixture_of_other_formulas": [{"formula": "NH4Br", "space_group": "P-43m", "share_of_atoms": 0.48, "formation_energy_eV_per_atom": -0.6, "structure_is_from": "the Materials Project"}, {"formula": "C", "share_of_atoms": 0.32}, {"formula": "ReO2", "space_group": "Pbcn", "share_of_atoms": 0.12, "formation_energy_eV_per_atom": -1.69, "structure_is_from": "the Materials Project"}, {"formula": "N2", "space_group": "P4_2/mnm", "share_of_atoms": 0.08, "formation_energy_eV_per_atom": -0.047, "structure_is_from": "the Materials Project"}], "energy_above_that_mixture_meV_per_atom": 230}, "structure": {"cell": {"a": 7.303, "b": 13.944, "c": 12.511, "beta": 88.79}, "sites": [["Re", "4e", 0, 0.1335, 0.25], ["C", "8f", 0.0912, 0.3357, 0.3663], ["C", "8f", 0.1281, 0.0296, 0.3126], ["C", "8f", 0.1753, 0.2604, 0.6439], ["C", "8f", 0.2326, 0.3803, 0.4156], ["O", "8f", 0.2, 0.0371, 0.8481], ["N", "8f", 0.1217, 0.1817, 0.5919], ["N", "8f", 0.1506, 0.2477, 0.3289], ["H", "8f", -0.0039, 0.172, 0.5602], ["H", "8f", 0.047, 0.36, 0.1443], ["H", "8f", 0.0876, 0.3212, 0.6591], ["H", "8f", 0.2425, 0.4498, 0.4529], ["Br", "8f", 0.2298, 0.1483, 0.0967]], "relaxed_in": "r²SCAN+rVV10", "before_relaxation": {"source": "a measured one from the Crystallography Open Database", "space_group": "C2/c", "cell": {"a": 7.336, "b": 14.137, "c": 12.72, "beta": 90.14}, "sites": [["Re", "4e", 0, 0.1368, 0.25], ["C", "8f", 0.0899, 0.3344, 0.366], ["C", "8f", 0.1355, 0.0353, 0.3148], ["C", "8f", 0.1738, 0.2562, 0.6444], ["C", "8f", 0.2279, 0.3802, 0.4139], ["O", "8f", 0.2118, 0.0262, 0.851], ["N", "8f", 0.1235, 0.1787, 0.5931], ["N", "8f", 0.1513, 0.2489, 0.3285], ["H", "8f", 0.014, 0.167, 0.5679], ["H", "8f", 0.0312, 0.3575, 0.1408], ["H", "8f", 0.0958, 0.308, 0.6596], ["H", "8f", 0.2235, 0.4408, 0.4459], ["Br", "8f", 0.224, 0.1462, 0.0999]]}}, "measured": ["Measured at 183 K: a = 7.336 Å, b = 14.137 Å, c = 12.720 Å and β = 90.14° (Inorganic Chemistry, 2009; COD 4303180). The relaxed volume is 3.4% smaller. In the measured cell, the relaxed fractional coordinates put every atom within 0.21 Å of its measured place. One C atom's nearest O in the measured crystal lies at 1.13 Å, and in the relaxed one those two lie 1.16 Å apart. Either the calculation or the measurement may be at fault, since published coordinates are often much less sure than the cell."], "notes_on_the_results": {"notes": ["DFT reaches this structure both by itself and after a learned potential has taken the relaxation's first steps. No distortion of lower symmetry was looked for, except any that an order of spins or orbitals brings, so the crystal may be unstable against one.", "Another state ties with parallel spins, which are shown by convention.", "The strongest bonds, judged by their lengths, form separate ReC₈O₂N₄H₈Br₂ groups, and the shortest contact between those is O–H at 2.34 Å. Between atoms other than H it is O–N at 3.17 Å.", "The magnetic order is undecided, since the lowest states are too close to rank with confidence. The spins lie 7.3 Å or more apart and hardly couple, so they would be paramagnetic at all but the lowest temperatures.", "The gap depends on the order: in r²SCAN+rVV10 and on the same k-points, another state, with opposed spins and no net moment, has a gap that is 0.09 eV wider.", "The band gap is direct, at Γ. Both edges of the gap belong to the minority spin."]}, "run_times": {"relaxation_and_ground_state": ["The learned potential PET-MAD, first guess at the structure, which DFT may not use (50 atoms): 18 s on 4 vCPUs (Intel Xeon).", "r²SCAN+rVV10 single point, 18 runs: from 9 s (50 atoms, 18 k-points, spin-polarised) to 32 s (50 atoms, 96 k-points, spin-polarised) on 16 vCPUs (AMD EPYC), summing to 5.0 min.", "r²SCAN+rVV10 relaxation, 5 runs (spin-polarised): from 25 s (50 atoms, 60 k-points, 2 steps) to 66 s (50 atoms, 30 k-points, 14 steps) on 16 vCPUs, summing to 3.7 min.", "r²SCAN+rVV10 single point with band energies, 3 runs (50 atoms, spin-polarised): from 25 s (24 k-points, bands at 15 k-points) to 2.3 min (80 k-points, bands at 109 k-points) on 16 vCPUs, summing to 3.6 min.", "r²SCAN+rVV10+SOC single point with band energies (50 atoms, 24 k-points, bands at 15 k-points): 61 s on 16 vCPUs (Intel Xeon).", "Together these used 3.6 vCPU-hours."]}}